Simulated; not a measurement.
{"formula": "HfS2", "space_group": "P-3m1", "property": "a dopant's or impurity's charge states, levels and formation energy", "of": {"defect": "Pd on Hf's site"}, "series": ["Guests on Hf's site in HfS2 (P-3m1)", "Pd on Hf's site in different crystals"], "results": {"r²SCAN+rVV10": {"method": {"name": "r²SCAN+rVV10 supercell at one k-point, searched from several starting structures in PBEsol, corrected for its size, and set against HSE06's band edges, with the energies of the states that are stable or nearly so from a larger supercell of 108 atoms at four k-points", "program": "VASP 6.6.1 for the supercells and the alignment of the band edges, and our DFT code for the host's permittivities, gap in HSE06 and competing phases, with our own scripts for the search, the relaxations and the size correction", "known_error": "As it's run here, against 33 measured levels of 4d and 5d metals on a site (21 in Si or Ge), this method was 0.18 eV off on average, or 14% of the gap (35% at worst), and mostly too high, where guessing mid-gap is 26% off. Any that it didn't find in the gap (5) count as at its edge. That passed our mark. The tests of the method as it's run here weren't blind: the calculation, and our rules for which values count, were refined after results on those cases had been seen, though nothing was fitted to them. Formation energies were checked only for 8 interstitial 3d metals in Si, and were 0.43 eV (16%) from measured ones on average, and mostly too low.", "formation_energies": "They are VASP's, all lowered by 0.06 eV, which is our DFT code's difference from it on single points at a charge of 0, each with its own elements. That is because VASP's PAW files here are lighter."}, "values": {"host_band_gap_in_HSE06_eV": 1.85, "stable_charges": [0, -1, -2], "further_charges_may_be_stable": true, "transition_levels": [{"charges": "0/-1", "above_valence_band_eV": 1.21, "below_conduction_band_eV": 0.64}, {"charges": "-1/-2", "above_valence_band_eV": 1.56, "below_conduction_band_eV": 0.29}], "formation_energy_with_fermi_level_at_valence_band_top_eV": {"0": 1.05, "-1": 2.26, "-2": 3.83}, "formation_energy_with_fermi_level_in_mid_gap_eV": 1.05, "growth_for_these_energies": {"favours_the_defect": "most", "chemical_potentials_from_elements_at_0_K_eV": {"Pd": -0.79, "Hf": -5.1}, "in_equilibrium_with": ["solid PdS from the Materials Project", "solid HfS₃ from the Materials Project"]}, "unpaired_electrons": {"0": 0, "-1": 1, "-2": 0}, "capture_of_a_carrier": {"check_of_the_relaxation_energy": {"method": "r²SCAN+rVV10 in VASP, on its own structures, corrected for each cell's size", "in_the_first_supercell_at_one_k_point_eV": 0.55, "in_108_atoms_with_four_k_points_eV": 0.56}, "charge_before": -1, "captures": "hole", "zero_phonon_line_eV": 1.21, "relaxation_energy_eV": 0.55, "mean_phonon_energy_meV": 26, "huang_rhys_factor": 21.6, "classical_barrier_to_nonradiative_capture_eV": 0.2, "emission_peak_if_radiative_eV": 0.66, "emission_width_at_300_K_eV": 0.41}}, "bader_charges": {"method": "Bader's partition of r²SCAN+rVV10's density in our DFT code, on VASP's structures and spins, in units of e. They are usually much smaller than formal charges.", "by_the_cell's_charge": {"0": {"guest": 0.62, "atom_that_it_replaces": 2.25, "nearest_neighbours": [{"element": "S", "count": 6, "mean_charge": -0.85, "in_the_perfect_crystal": -1.12}]}, "−1": {"guest": 0.57, "atom_that_it_replaces": 2.25, "nearest_neighbours": [{"element": "S", "count": 6, "mean_charge": -0.93, "in_the_perfect_crystal": -1.12}]}, "−2": {"guest": 0.42, "atom_that_it_replaces": 2.25, "nearest_neighbours": [{"element": "S", "count": 5, "mean_charge": -0.97, "in_the_perfect_crystal": -1.12}]}}}, "second_code": {"method": "Our DFT code repeated the stable states in r²SCAN+rVV10 as single points on VASP's structures and spins, with its own PAW files and its own energies of the elements. It then searched each for a lower electronic state, with the spin free and the atoms held. The structures, the band edges, any change in a larger supercell and any hydrogen-like estimate are taken from the first calculation, so those aren't checked.", "levels_above_valence_band": {"(0/−1)": {"VASP_eV": 1.21, "dft_eV": 1.19, "difference_as_percent_of_the_gap": -1.4}, "(−1/−2)": {"VASP_eV": 1.56, "dft_eV": 1.54, "difference_as_percent_of_the_gap": -1.1}}, "formation_energy_from_the_elements_in_mid_gap": {"VASP_eV": 5.42, "dft_eV": 5.37, "difference_as_percent": -1.0}, "search_by_charge": {"0": "It found no state more than 0.05 eV lower.", "−1": "It found no state more than 0.05 eV lower.", "−2": "It found no state more than 0.05 eV lower."}}, "g0w0": {"method": "Our DFT code ran G₀W₀ from r²SCAN, without spin–orbit coupling, on the host's own cell, with a k-mesh of 5×5×3, and on the defect's closed shells, with the supercell's 54 sites and one k-point. A closed shell's quasiparticle gives the level with the atoms held, and our own code corrects that for the cell's size, taking its charge as a point. VASP's energy of the relaxation that follows is added where an electron leaves, and subtracted where one arrives. A level that takes several electrons at once is the mean of its steps. These levels weren't converged in the cell's size or checked against measurements, and a d or f level can depend strongly on the functional from which G₀W₀ starts.", "host's_gap_eV": 2.15, "levels": {"(0/−1)": {"r²SCAN+rVV10's_level_as_percent_of_HSE06's_gap": 65, "G₀W₀'s_level_above_its_valence_band_eV": 1.3, "as_percent_of_its_gap": 60, "steps": [{"from_charge": 0, "to_charge": -1, "G₀W₀'s_level_with_the_atoms_held_eV": 1.82, "r²SCAN+rVV10's_relaxation_energy_eV": 0.47, "change_in_a_larger_supercell_eV": -0.06}]}}}}, "HSE06": {"method": {"name": "HSE06 supercell at one k-point, with the atoms relaxed from where r²SCAN+rVV10 left them after a search in PBEsol, and corrected for its size, with r²SCAN+rVV10's changes of energy in a larger supercell of 108 atoms at four k-points", "program": "Our DFT code, after the semilocal runs in VASP 6.6.1, with our own scripts for the search, the relaxations and the size correction", "known_error": "As it's run here, against 33 measured levels of 4d and 5d metals on a site (21 in Si or Ge), this method was 0.12 eV off on average, or 10% of the gap (32% at worst), and mostly too high, where guessing mid-gap is 26% off. Any that it didn't find in the gap (6) count as at its edge. That passed our mark. The tests of the method as it's run here weren't blind: the calculation, and our rules for which values count, were refined after results on those cases had been seen, though nothing was fitted to them."}, "values": {"host_band_gap_eV": 1.86, "stable_charges": [0, -1, -2], "further_charges_may_be_stable": true, "transition_levels": [{"charges": "0/-1", "above_valence_band_eV": 1.19, "below_conduction_band_eV": 0.67}, {"charges": "-1/-2", "above_valence_band_eV": 1.55, "below_conduction_band_eV": 0.32}], "capture_of_a_carrier": {"check_of_the_relaxation_energy": {"method": "r²SCAN+rVV10 in VASP, on its own structures, corrected for each cell's size", "in_the_first_supercell_at_one_k_point_eV": 0.55, "in_108_atoms_with_four_k_points_eV": 0.56}, "charge_before": -1, "captures": "hole", "zero_phonon_line_eV": 1.19, "relaxation_energy_eV": 0.65, "mean_phonon_energy_meV": 26, "huang_rhys_factor": 24.8, "classical_barrier_to_nonradiative_capture_eV": 0.11, "emission_peak_if_radiative_eV": 0.54, "emission_width_at_300_K_eV": 0.45}}}, "DD-RSH-CAM": {"method": {"name": "DD-RSH-CAM supercell at one k-point, with the atoms relaxed from where r²SCAN+rVV10 left them after a search in PBEsol, and corrected for its size, with r²SCAN+rVV10's changes of energy in a larger supercell of 108 atoms at four k-points", "program": "Our DFT code, after the semilocal runs in VASP 6.6.1, with our own scripts for the search, the relaxations and the size correction", "known_error": "As it's run here, against 31 measured levels of 4d and 5d metals on a site (21 in Si or Ge), this method was 0.17 eV off on average, or 13% of the gap (32% at worst), and mostly too high, where guessing mid-gap is 25% off. Any that it didn't find in the gap (6) count as at its edge. That passed our mark. It gave no value for 2 more. The tests of the method as it's run here weren't blind: the calculation, and our rules for which values count, were refined after results on those cases had been seen, though nothing was fitted to them."}, "values": {"host_band_gap_eV": 2.07, "stable_charges": [0, -1, -2], "further_charges_may_be_stable": true, "transition_levels": [{"charges": "0/-1", "above_valence_band_eV": 1.21, "below_conduction_band_eV": 0.86}, {"charges": "-1/-2", "above_valence_band_eV": 1.64, "below_conduction_band_eV": 0.42}], "capture_of_a_carrier": {"check_of_the_relaxation_energy": {"method": "r²SCAN+rVV10 in VASP, on its own structures, corrected for each cell's size", "in_the_first_supercell_at_one_k_point_eV": 0.55, "in_108_atoms_with_four_k_points_eV": 0.56}, "charge_before": -1, "captures": "hole", "zero_phonon_line_eV": 1.21, "relaxation_energy_eV": 0.66, "mean_phonon_energy_meV": 26, "huang_rhys_factor": 25.3, "classical_barrier_to_nonradiative_capture_eV": 0.11, "emission_peak_if_radiative_eV": 0.55, "emission_width_at_300_K_eV": 0.45}}}}, "agreement": "The functionals r²SCAN+rVV10, HSE06 and DD-RSH-CAM agree that this defect can turn negative (an acceptor level), and that it is stable at a charge of 0, −1 and −2. A level counts here however deep it is, and needn't dope the crystal. Further charges may be stable in each. Of the levels that can be compared, (0/−1) differs most: r²SCAN+rVV10, HSE06 and DD-RSH-CAM put it 65%, 64% and 58% of the way up their gaps, and differ by 7% of the gap. These results aren't independent: the hybrids start from r²SCAN+rVV10's structures and spins, or from each other's, and try no other charge, and r²SCAN+rVV10 takes HSE06's band edges.", "formation_energy_from_the_elements_in_mid_gap": {"about": "The guest comes from its element at 0 K, and any atom that it replaces returns to its own, so no compound limits their chemical potentials. The Fermi level is in the middle of HSE06's gap, and each method has its own lowest charge there. The elements have r²SCAN's structures and magnetic orders in each method, but for weak moments and moves worth under 0.05 eV, and any change that r²SCAN found in a larger supercell is added in each. Unless it's noted otherwise, the r²SCAN and rev-vdW-DF2 values are VASP's, shifted by our DFT code's difference from it on single points in r²SCAN. The HSE06 value comes from the same code and supercells as its levels, with no dispersion forces. The rev-vdW-DF2 value comes from single points in VASP on r²SCAN's structures and spins, at each charge within 0.5 eV of the lowest in r²SCAN. HSE06's and rev-vdW-DF2's formation energies haven't been checked against measurements. HSE06's value rests on elemental Hf and Pd, and a hybrid is poorly suited to a metal with partly filled d bands.", "r²SCAN+rVV10": {"program": "VASP, shifted towards our DFT code", "charge": 0, "energy_eV": 5.37}, "HSE06": {"program": "our DFT code", "charge": 0, "energy_eV": 5.22, "by_charge_with_fermi_level_at_valence_band_top_eV": {"0": 5.22, "−1": 6.42, "−2": 7.96}}, "rev-vdW-DF2": {"program": "VASP, shifted towards our DFT code", "charge": 0, "energy_eV": 4.85}, "agreement": {"on_the_sign": "they agree", "spread_eV": 0.52, "spread_as_percent_of_the_mean_size": 10}}, "explaining_quantities": {"about": "These are for the first supercell, and the charges that came out stable, except those whose energy is only an estimate. Each functional relaxes from the last one's structure, and stops once it's predicted to gain under 8 meV more (16 in r²SCAN, after its first step), so distances may be a few hundredths of an Å off its own minimum, or still the last one's. One k-point can split bonds that should be equal, by as much as 6% for a soft centre in a narrow gap, and so a splitting of that size doesn't show a real distortion. A guest's move off its site may be false too. Orbitals are Kohn–Sham ones at the supercell's one k-point, which misses the band edges, and count from that functional's own valence-band top with no correction for the cell's charge, so they aren't transition levels. The nearest atoms needn't all be bonded.", "host_band_edges_on_r²SCAN+rVV10's_structure_with_the_mean_potentials_aligned": {"r²SCAN+rVV10": {"valence_band_top_eV": 0.0, "conduction_band_bottom_eV": 1.35}, "HSE06": {"valence_band_top_eV": -0.3, "conduction_band_bottom_eV": 1.55}}, "host_static_permittivity_in_r²SCAN_principal_values": [5.4, 35.5, 35.5], "r²SCAN+rVV10": {"moments_and_shares": "within VASP's atomic spheres", "nearest_atoms_of_the_replaced_atom_Å": {"S": [2.54, 2.54, 2.54, 2.54, 2.54, 2.54]}, "by_charge": {"0": {"nearest_atoms_Å": {"S": [2.44, 2.44, 2.44, 2.44, 2.44, 2.44]}, "guest_off_its_site_Å": 0.01, "largest_move_of_a_host_atom_Å": 0.11, "the_cell's_moment_μB": 0, "highest_filled_orbital": {"eV": -0.17, "percent_on_the_guest": 1}, "lowest_empty_orbital": {"eV": 1.04, "percent_on_the_guest": 40}}, "-1": {"nearest_atoms_Å": {"S": [2.43, 2.43, 2.46, 2.46, 2.64, 2.64]}, "guest_off_its_site_Å": 0.0, "largest_move_of_a_host_atom_Å": 0.11, "the_cell's_moment_μB": 1, "moment_on_the_guest_μB": 0.42, "highest_filled_orbital": {"eV": 0.84, "percent_on_the_guest": 42}, "lowest_empty_orbital": {"eV": 1.48, "percent_on_the_guest": 2}}, "-2": {"nearest_atoms_Å": {"S": [2.42, 2.42, 2.42, 2.43, 2.91, 2.98]}, "guest_off_its_site_Å": 0.04, "largest_move_of_a_host_atom_Å": 0.42, "the_cell's_moment_μB": 0, "highest_filled_orbital": {"eV": 1.2, "percent_on_the_guest": 53}, "lowest_empty_orbital": {"eV": 1.4, "percent_on_the_guest": 1}}}}, "HSE06": {"moments_and_shares": "Hirshfeld's and Voronoi's, in our DFT code", "nearest_atoms_of_the_replaced_atom_Å": {"S": [2.54, 2.54, 2.54, 2.54, 2.54, 2.54]}, "by_charge": {"0": {"nearest_atoms_Å": {"S": [2.42, 2.42, 2.42, 2.42, 2.42, 2.43]}, "guest_off_its_site_Å": 0.0, "largest_move_of_a_host_atom_Å": 0.12, "the_cell's_moment_μB": 0, "highest_filled_orbital": {"eV": -0.18, "percent_on_the_guest": 0}, "lowest_empty_orbital": {"eV": 1.69, "percent_on_the_guest": 26}}, "-1": {"nearest_atoms_Å": {"S": [2.42, 2.42, 2.44, 2.44, 2.64, 2.65]}, "guest_off_its_site_Å": 0.0, "largest_move_of_a_host_atom_Å": 0.13, "the_cell's_moment_μB": 1, "moment_on_the_guest_μB": 0.43, "highest_filled_orbital": {"eV": 0.7, "percent_on_the_guest": 24}, "lowest_empty_orbital": {"eV": 2.01, "percent_on_the_guest": 0}}, "-2": {"nearest_atoms_Å": {"S": [2.4, 2.4, 2.42, 2.42, 2.95, 3.01]}, "guest_off_its_site_Å": 0.03, "largest_move_of_a_host_atom_Å": 0.44, "the_cell's_moment_μB": 0, "highest_filled_orbital": {"eV": 1.08, "percent_on_the_guest": 34}, "lowest_empty_orbital": {"eV": 1.9, "percent_on_the_guest": 0}}}}, "DD-RSH-CAM": {"moments_and_shares": "Hirshfeld's and Voronoi's, in our DFT code", "nearest_atoms_of_the_replaced_atom_Å": {"S": [2.54, 2.54, 2.54, 2.54, 2.54, 2.54]}, "by_charge": {"0": {"nearest_atoms_Å": {"S": [2.42, 2.42, 2.42, 2.42, 2.42, 2.42]}, "guest_off_its_site_Å": 0.0, "largest_move_of_a_host_atom_Å": 0.13, "the_cell's_moment_μB": 0, "highest_filled_orbital": {"eV": -0.18, "percent_on_the_guest": 0}, "lowest_empty_orbital": {"eV": 1.95, "percent_on_the_guest": 25}}, "-1": {"nearest_atoms_Å": {"S": [2.41, 2.41, 2.44, 2.44, 2.65, 2.65]}, "guest_off_its_site_Å": 0.0, "largest_move_of_a_host_atom_Å": 0.13, "the_cell's_moment_μB": 1, "moment_on_the_guest_μB": 0.49, "highest_filled_orbital": {"eV": 0.53, "percent_on_the_guest": 19}, "lowest_empty_orbital": {"eV": 2.22, "percent_on_the_guest": 0}}, "-2": {"nearest_atoms_Å": {"S": [2.4, 2.4, 2.42, 2.42, 2.96, 3.0]}, "guest_off_its_site_Å": 0.03, "largest_move_of_a_host_atom_Å": 0.44, "the_cell's_moment_μB": 0, "highest_filled_orbital": {"eV": 0.94, "percent_on_the_guest": 28}, "lowest_empty_orbital": {"eV": 2.11, "percent_on_the_guest": 0}}}}}, "structure": {"host": {"relaxed_in": "r²SCAN+rVV10", "relaxed_by": "our DFT code", "cell": {"a": 3.63, "c": 5.88}, "sites": [["Hf", "1a", 0, 0, 0], ["S", "2d", "1/3", "2/3", 0.2446]], "starting_structure": "a calculated one from the Materials Project"}, "defect_in_r²SCAN+rVV10": {"supercell_vectors_Å": [[10.891, 0.0, 0.0], [5.446, 9.432, 0.0], [0.0, 0.0, 11.76]], "the_16_nearest_atoms_from_the_guest_by_charge_Å": {"0": [["S", -1.73, 1.01, -1.4], ["S", 0.01, -2.0, -1.39], ["S", -1.73, -1.0, 1.4], ["S", -0.01, 2.01, 1.39], ["S", 1.73, -1.01, 1.39], ["S", 1.73, 1.0, -1.41], ["Hf", -3.6, 0.0, 0.0], ["Hf", 3.6, -0.01, -0.01], ["Hf", 1.8, 3.12, -0.01], ["Hf", -1.8, -3.12, 0.0], ["Hf", 1.81, -3.14, -0.01], ["Hf", -1.81, 3.14, 0.0], ["S", 3.62, 2.09, 1.42], ["S", -3.63, 2.09, 1.42], ["S", 0.0, -4.2, 1.42], ["S", -3.63, -2.1, -1.44]], "-1": [["S", -1.73, -1.02, 1.37], ["S", 1.73, 1.02, -1.37], ["S", -1.75, 1.04, -1.38], ["S", 1.75, -1.04, 1.39], ["S", -0.01, 2.16, 1.52], ["S", 0.01, -2.16, -1.52], ["Hf", -3.57, 0.01, -0.01], ["Hf", 3.57, -0.01, 0.01], ["Hf", -1.76, -3.11, -0.08], ["Hf", 1.76, 3.12, 0.08], ["Hf", 1.79, -3.13, -0.07], ["Hf", -1.78, 3.14, 0.07], ["S", 0.0, -4.19, 1.4], ["S", 0.0, 4.19, -1.4], ["S", -3.64, -2.09, -1.45], ["S", 3.64, 2.09, 1.45]], "-2": [["S", -1.72, -1.0, 1.36], ["S", 1.71, 1.08, -1.33], ["S", 1.72, -1.02, 1.36], ["S", -1.71, 1.09, -1.32], ["S", 0.0, -2.36, -1.71], ["S", -0.01, 2.44, 1.72], ["Hf", -1.73, -3.05, -0.15], ["Hf", 3.53, 0.04, 0.02], ["Hf", -3.53, 0.07, 0.01], ["Hf", 1.74, -3.07, -0.16], ["Hf", 1.73, 3.15, 0.17], ["Hf", -1.75, 3.17, 0.18], ["S", 0.0, -4.13, 1.37], ["S", -3.65, -2.02, -1.45], ["S", 3.66, -2.03, -1.46], ["S", -0.01, 4.22, -1.35]]}}}, "notes": {"on all the methods": ["Charges from 0 to −4 were calculated, in a supercell of 54 atoms whose images lie 10.9 Å apart. There, at one mean-value k-point, away from Γ, VASP relaxed 42 defect structures with PBEsol, and then, with r²SCAN+rVV10, the best at each charge that the defect held. A relaxation stops, often at its first step in the second functional, once it is predicted to gain under 4 meV more in the first or 8 meV in the second (16 after its first step), and that gain is counted. One that runs out of steps may have up to 50 meV left. The size correction (after Kumagai and Oba) uses a static permittivity of 5 to 36 by axis. Of the structures in PBEsol, 20 began from random distortions, at charges of 0, −1 and −2. Where PBEsol left other forms near the best there, the lowest few were relaxed in r²SCAN+rVV10 too. Last, four in PBEsol began from the best structure of a nearby charge. That stage found no clearly lower state that is counted. Since the first supercell's size can decide between close structures, one more of them, at a charge of −2, was relaxed in r²SCAN+rVV10 in a larger one too. No clearly lower state came of that.", "Only the nearest neighbours are listed, so longer bonds may be left out.", "Every value leaves out spin–orbit coupling, which in r²SCAN+rVV10 hardly changes the host's gap.", "The host was relaxed with its symmetry kept. On a coarser k-mesh that both codes took, VASP's gap with the supercell's PAW files differs from our DFT code's in HSE06 by −0.019 eV (−1.0%), and in DD-RSH-CAM by −0.070 eV (−3.4%). The conduction-band bottom is set by our DFT code's gap, so depths below it from VASP's cells would change by as much against VASP's own.", "DD-RSH-CAM's share of exact exchange comes from the electronic permittivity in r²SCAN, and wasn't made self-consistent. Fitted to the screening in the random-phase approximation on r²SCAN's bands, its inverse range is 1.31 Å⁻¹.", "The search can still miss a lower structure. In 91 settled defects of a random sample, twelve further random starting structures at each charge that they held lowered the least energy at some Fermi level by over 0.1 eV in 11, in r²SCAN's first supercell. The median of those falls was 0.4 eV (17% of the gap), and the largest 1.9 eV. Counting unstable charges too, 27 of 424 states fell by over 0.1 eV. This record's values include no such further random structures.", "To scale any error here, 0.1 eV is 5.4% of this crystal's gap in HSE06. The tests and other runs of ours that the methods' notes cite mostly used earlier builds of the programs."], "on r²SCAN+rVV10": ["Aligned by the mean electrostatic potential, HSE06's valence-band top lies 0.30 eV below r²SCAN+rVV10's, and its conduction-band bottom 0.20 eV above r²SCAN+rVV10's, whose gap is 1.35 eV with the supercell's settings. Unless it is said below, a deep level stays put while those edges move, so its depth changes by that edge's shift.", "With r²SCAN+rVV10, VASP also relaxed the states that are stable or nearly so in a larger supercell, of 108 atoms whose images lie 13.9 Å apart, and corrected them likewise. That changed their energies by +0.03 eV at 0, −0.03 eV at −1 and −0.14 eV at −2. In that cell they and the perfect crystal were last relaxed with four k-points in place of one, which by itself changed their energies by up to 0.02 eV. The results include those changes, while the structures and the relaxation that follows a capture are the first cell's. Any other charge takes the change of the nearest one that was repeated. Counting from the valence-band top, the first cell alone gave (0/−1) at 1.27 eV; (−1/−2) at 1.68 eV. A still larger cell might move (−1/−2) by up to as much again, either way.", "At a charge of −2, it has 5 S at 2.42 to 2.91 Å, where Hf had 6 S at 2.54 Å (of which 1 S is now 2.98 Å away). At a charge of −1, with one unpaired electron and 52% of the atoms' spin on one Pd, it has 6 S at 2.43 to 2.64 Å, where Hf had 6 S at 2.54 Å. At a charge of 0, it has 6 S at 2.44 Å, where Hf had 6 S at 2.54 Å.", "At a charge of −1 the defect can capture a hole from the valence-band top, which frees 1.21 eV. The atoms then move, by 3.1 amu^½ Å in mass-weighted distance, and give 0.55 eV to phonons, so the emission peaks at 0.66 eV. Of that relaxation, 0.21 eV is the correction for the cell's size, mostly for the ions' polarisation beyond it. The motion and its forces are only those within the cell. By the forces that set off that motion, the phonons' mean energy is 26 meV, and so the Huang–Rhys factor is 22. That makes the band 0.28 eV wide at half its height in the cold, and 0.41 eV at 300 K. The two states' parabolas cross 0.20 eV up, which is the classical barrier to capture without light. Any error in HSE06's gap passes into these energies. Stiff modes rule the phonons' mean energy, so the Huang–Rhys factor is a lower bound. This isn't the light of a transition within Pd's own d or f shells, which wasn't calculated. In our tests of an earlier version of this method in GaN, emission peaks were 0.15 to 0.9 eV too low, or 4 to 26% of its gap.", "Where Pd has a partly filled d or f shell, its levels are less sure, since r²SCAN misplaces such a shell. No run was made at a positive charge, since the search stops where PBEsol shows no level of the defect's own for more holes, so such a state isn't ruled out. That near the conduction-band bottom, and at so high a charge, (−1/−2) may not lie in the gap at all, given the error of the correction for the cell's size. No sure result came of the search for a distortion that traps a hole at a charge of −2, so a lower state at a charge of −1 may have been missed.", "The chemical potentials rest on energies at 0 K in r²SCAN+rVV10, by our DFT code, of the elements, the host and any competing phases, each relaxed within its symmetry and searched for lower magnetic states in small cells. Those phases were picked from lists of known and predicted crystals by earlier calculations and learned potentials' estimates, so one may have been missed. Unmeasured cells that seem to be only the host with a little of the guest weren't counted."], "on HSE06": ["Our DFT code then relaxed the perfect cell and three of the defect's structures in HSE06, on the same lattice but without dispersion forces. The perfect cell's atoms moved by up to 0.01 Å, which gained 0.01 eV, and the defect's structures were given the same moves beforehand. The valence-band top and the gap of 1.86 eV are HSE06's by our DFT code for the crystal's own cell, whose atoms were relaxed likewise, but on a k-mesh and with its symmetry kept. That widened the gap by 0.01 eV.", "At each structure's end our DFT code searched for a lower electronic state, with the net spin free. The atoms were held in that search, so it can miss a state that is lower only once they have moved. For the states that count it found none more than 0.03 eV lower.", "With r²SCAN+rVV10, VASP also relaxed the states that are stable or nearly so in a larger supercell, of 108 atoms whose images lie 13.9 Å apart, and corrected them likewise. That changed their energies by +0.03 eV at 0, −0.03 eV at −1 and −0.14 eV at −2. In that cell they and the perfect crystal were last relaxed with four k-points in place of one, which by itself changed their energies by up to 0.02 eV. HSE06 wasn't run in that cell, and its energies at those charges are given the same changes. A still larger cell might move a level by up to as much again, either way. Any other charge takes the change of the nearest one that was repeated.", "As the Fermi level rises through the gap, the defect's charge goes from 0 to −1, then −2. (0/−1) lies 1.19 eV above the valence-band top and 0.67 eV below the conduction-band bottom. (−1/−2) lies 1.55 eV above the valence-band top and 0.32 eV below the conduction-band bottom. No positive state was found to be stable in the gap.", "Counting from the valence-band top, the study from r²SCAN+rVV10's energies, in HSE06's gap of 1.85 eV on r²SCAN's structure, has (0/−1) at 1.21 eV; (−1/−2) at 1.56 eV.", "At a charge of −2, it has 4 S at 2.41 Å, where Hf had 6 S at 2.55 Å (of which 2 S are now 2.95 to 3.01 Å away). At a charge of −1, with one unpaired electron and 43% of the atoms' spin on one Pd, it has 6 S at 2.42 to 2.65 Å, where Hf had 6 S at 2.55 Å. At a charge of 0, it has 6 S at 2.42 Å, where Hf had 6 S at 2.55 Å.", "The defect's own relaxation in HSE06 gained 0.03 eV at 0, 0.02 eV at −1 and 0.03 eV at −2.", "At a charge of −1 the defect can capture a hole from the valence-band top, which frees 1.19 eV. The atoms then move, by 3.2 amu^½ Å in mass-weighted distance, and give 0.65 eV to phonons, so the emission peaks at 0.54 eV. Of that relaxation, 0.21 eV is the correction for the cell's size, mostly for the ions' polarisation beyond it. The motion and its forces are only those within the cell. By the forces that set off that motion, the phonons' mean energy is 26 meV, and so the Huang–Rhys factor is 25. That makes the band 0.31 eV wide at half its height in the cold, and 0.45 eV at 300 K. The two states' parabolas cross 0.11 eV up, which is the classical barrier to capture without light. Any error in HSE06's gap passes into these energies. Stiff modes rule the phonons' mean energy, so the Huang–Rhys factor is a lower bound. This isn't the light of a transition within Pd's own d or f shells, which wasn't calculated. This hybrid's light, as it's calculated here, wasn't checked against measurement.", "Where Pd has a partly filled d or f shell, its levels are less sure, since its starting structures and spins come from semilocal functionals, and a hybrid too can misplace such a shell. No run was made at a positive charge, since the search stops where PBEsol shows no level of the defect's own for more holes, so such a state isn't ruled out. No sure result came of the search for a distortion that traps a hole at a charge of −2, so a lower state at a charge of −1 may have been missed."], "on DD-RSH-CAM": ["Our DFT code then relaxed the perfect cell and three of the defect's structures in DD-RSH-CAM, on the same lattice but without dispersion forces. The perfect cell's atoms moved by up to 0.01 Å, which gained 0.02 eV, and the defect's structures were given the same moves beforehand. The valence-band top and the gap of 2.07 eV are DD-RSH-CAM's by our DFT code for the crystal's own cell, whose atoms were relaxed likewise, but on a k-mesh and with its symmetry kept. That hardly changed the gap. DD-RSH-CAM's share of exact exchange falls from 100% at short range to 13% at long range, which is the inverse of the crystal's electronic permittivity, and is half way between at 0.4 Å. Where a band edge is made of d levels whose shell isn't full, DD-RSH-CAM's gap can be far too wide: by 1 to 3 eV in the monoxides from MnO to NiO (Liu et al., 2020, J. Phys.: Condens. Matter 32, 015502). In our tests it is 0.7 eV too wide in TiO₂, whose shell is empty, and in LiCoO₂, whose cobalt has no moment, it is 6.5 eV where HSE06 gives 4.2.", "At each structure's end our DFT code searched for a lower electronic state, with the net spin free. The atoms were held in that search, so it can miss a state that is lower only once they have moved. For the states that count it found none more than 0.03 eV lower.", "With r²SCAN+rVV10, VASP also relaxed the states that are stable or nearly so in a larger supercell, of 108 atoms whose images lie 13.9 Å apart, and corrected them likewise. That changed their energies by +0.03 eV at 0, −0.03 eV at −1 and −0.14 eV at −2. In that cell they and the perfect crystal were last relaxed with four k-points in place of one, which by itself changed their energies by up to 0.02 eV. DD-RSH-CAM wasn't run in that cell, and its energies at those charges are given the same changes. A still larger cell might move a level by up to as much again, either way. Any other charge takes the change of the nearest one that was repeated.", "As the Fermi level rises through the gap, the defect's charge goes from 0 to −1, then −2. (0/−1) lies 1.21 eV above the valence-band top and 0.86 eV below the conduction-band bottom. (−1/−2) lies 1.64 eV above the valence-band top and 0.42 eV below the conduction-band bottom. No positive state was found to be stable in the gap.", "Counting from the valence-band top, the study from r²SCAN+rVV10's energies, in HSE06's gap of 1.9 eV, has (0/−1) at 1.21 eV; (−1/−2) at 1.56 eV. That puts (0/−1) 0.64 eV and (−1/−2) 0.29 eV below HSE06's conduction-band bottom.", "At a charge of −2, it has 4 S at 2.41 Å, where Hf had 6 S at 2.55 Å (of which 2 S are now 2.96 to 3.00 Å away). At a charge of −1, with one unpaired electron and 49% of the atoms' spin on one Pd, it has 6 S at 2.41 to 2.65 Å, where Hf had 6 S at 2.55 Å. At a charge of 0, it has 6 S at 2.42 Å, where Hf had 6 S at 2.55 Å.", "The defect's own relaxation in DD-RSH-CAM gained 0.03 eV at 0, 0.02 eV at −1 and 0.02 eV at −2.", "At a charge of −1 the defect can capture a hole from the valence-band top, which frees 1.21 eV. The atoms then move, by 3.3 amu^½ Å in mass-weighted distance, and give 0.66 eV to phonons, so the emission peaks at 0.55 eV. Of that relaxation, 0.21 eV is the correction for the cell's size, mostly for the ions' polarisation beyond it. The motion and its forces are only those within the cell. By the forces that set off that motion, the phonons' mean energy is 26 meV, and so the Huang–Rhys factor is 25. That makes the band 0.31 eV wide at half its height in the cold, and 0.45 eV at 300 K. The two states' parabolas cross 0.11 eV up, which is the classical barrier to capture without light. Any error in DD-RSH-CAM's gap passes into these energies. Stiff modes rule the phonons' mean energy, so the Huang–Rhys factor is a lower bound. This isn't the light of a transition within Pd's own d or f shells, which wasn't calculated. This hybrid's light, as it's calculated here, wasn't checked against measurement.", "Where Pd has a partly filled d or f shell, its levels are less sure, since its starting structures and spins come from semilocal functionals, and a hybrid too can misplace such a shell. No run was made at a positive charge, since the search stops where PBEsol shows no level of the defect's own for more holes, so such a state isn't ruled out. No sure result came of the search for a distortion that traps a hole at a charge of −2, so a lower state at a charge of −1 may have been missed."]}, "run_times": ["HSE06 single point, with a search for lower states, in our DFT code, 2 runs (54 atoms): 143 to 369 s each on 8 vCPUs (AMD EPYC).", "HSE06 relaxation, with a search for lower states, in our DFT code, 4 runs (54 atoms): 183 to 1,191 s each on 8 vCPUs (AMD EPYC, Intel Xeon).", "HSE06 band edges of the host in our DFT code, 2 runs (3 atoms): 8 to 14 s each on 16 vCPUs (AMD EPYC, Intel Xeon).", "HSE06 relaxation of the host's own cell in our DFT code (3 atoms): 13 s on 8 vCPUs (Intel Xeon).", "DD-RSH-CAM single point, with a search for lower states, in our DFT code, 2 runs (54 atoms): 296 to 1,456 s each on 8 vCPUs (Intel Xeon).", "DD-RSH-CAM relaxation, with a search for lower states, in our DFT code, 4 runs (54 atoms): 277 to 1,961 s each on 8 vCPUs (AMD EPYC, Intel Xeon).", "DD-RSH-CAM band edges of the host in our DFT code, 2 runs (3 atoms): 10 to 20 s each on 16 vCPUs (AMD EPYC, Intel Xeon).", "DD-RSH-CAM relaxation of the host's own cell in our DFT code (3 atoms): 11 s on 8 vCPUs (AMD EPYC).", "HSE06 single point of a reference in our DFT code, 2 runs (1 to 2 atoms): 12 to 97 s each on 8 vCPUs (AMD EPYC, Intel Xeon).", "r²SCAN+rVV10 single point, with a search for lower states, in our DFT code, 4 runs (54 atoms): 78 to 123 s each on 8 vCPUs (Intel Xeon).", "r²SCAN+rVV10 single point of a reference in our DFT code, 2 runs (1 to 2 atoms): 4 to 6 s each on 8 vCPUs (AMD EPYC, Intel Xeon).", "G₀W₀ of the host in our DFT code (3 atoms): 38 s on 16 vCPUs (Intel Xeon).", "G₀W₀ of a doped supercell in our DFT code (54 atoms): 95 s on 16 vCPUs (AMD EPYC)."]}